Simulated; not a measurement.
{"step": "CH3C(CH)OH* → CH2C(CH)OH* + H*", "face": "Ru(10-11)", "about": "Part of a network of reactions for the thermal atomic layer deposition of Ru on itself. The slab was cut from the crystal at rev-vdW-DF2's lattice (a = 2.711, c = 4.276 Å), and is 6.5 Å thick, with its lowest 50% of atoms held. In rev-vdW-DF2 its surface energy is 10% above that of the lowest face that was tried, (0001). In rev-vdW-DF2's tests of this slab with Cl, CO and an adatom, a finer k-mesh than the energies' moved an energy of adsorption by up to 0.02 eV (1.0%), a wider cell (where the site was the same) by 0.008 eV (0.4%), and more held layers by 0.09 eV (4.8%), where the percentages are of those energies' mean size.", "method": "Plane-wave PAW DFT in our DFT code. rev-vdW-DF2 made the structures and vibrations, from starts that learned potentials proposed, and r²SCAN+rVV10, optB88-vdW and RPBE are single points on those structures. optB88-vdW is close kin to rev-vdW-DF2, so their agreement shows little, and RPBE has no dispersion, so it binds large fragments too weakly. A star marks what is adsorbed. Each fragment is alone in its cell on a clean face, where a film that grows is crowded and rough. Energies are electronic, with no zero-point energy unless they say so. The slab is Ru56, with its lowest 28 atoms held, in a cell of 0.93 nm² by 22.5 Å, with a dipole correction. Its k-mesh is 2×2 shifted for structures and 3×3 for energies, which are extrapolated from a Gaussian smearing of 0.2 eV. Each energy had a search for lower electronic states. rev-vdW-DF2's also tested for a magnet, and the other methods have spin only where it found one. Wavenumbers are with the slab held still, so by the reduced mass the stretch of a bond to one of its atoms is too low, by up to about half where that atom is much the lighter. Reactants and products are each at their lowest found, and apart, from runs that aren't among those timed here. Atoms count as bonded within 1.22 times the sum of their covalent radii plus 0.1 Å, and hollows of different stacking aren't told apart.", "search": "The learned potential PET-MAD began 18 scans and 40 guesses with the bonds half made, and refined the lowest, which it also tried at 24 other places. Another learned potential climbed from 32 copies of the lowest tops. DFT tried 4 of the lowest paths, and a lower one may exist. Moves between sites and conformers are taken to be faster than the step. One calculator jumped between all these structures, which is the likely cause of any warning on its trajectory's energy.", "known_errors": ["Against 15 barriers of small molecules on Ru, Rh, Ir and NiAl, derived from measurements (three are those of functionals that match molecular beams, one of them RPBE), the mean absolute error was 0.41 eV (46% of the mean size) in rev-vdW-DF2, 0.50 (55%) in r²SCAN+rVV10, 0.35 (39%) in optB88-vdW and 0.16 (18%) in RPBE. On average rev-vdW-DF2 put the 7 from the gas 0.56 eV (77%) too low, the 5 splittings on the surface 0.29 eV (31%) too low and the 3 recombinations 0.28 eV (22%) too high. In rev-vdW-DF2, 29 differences between them of over 0.2 eV (0.87 on average) were 58% off, and 86% had the right sign. So rev-vdW-DF2 missed our pass mark (0.2 eV and 25%, with differences under 50% off and 85% right in sign). RPBE met it. Trends between faces are barely tested. No measured case had a halogen, a precursor or a large ligand, or was on Mo or a silicide.", "A random 162 steps were searched again on PET-MAD alone, about three times as hard and from another seed. In rev-vdW-DF2 its top was over 0.1 eV lower (about 14% of a typical barrier) in 24, and that much higher in 11. Only 10 of the lower ones were converged saddles that lead to the products, and those were at most 0.5 eV lower.", "As a test of the program alone, VASP made r²SCAN+rVV10 single points on the same structures for 1099 steps of smaller fragments without spin. Its barriers differed from our DFT code's by a mean 0.004 eV (0.6% of their mean size), and by at most 0.03."], "outcome": "The top is a saddle that was converged on DFT's forces, with a negative curvature along its mode. DFT relaxations from its two sides gave the structures before and after it. Those could stop at 0.05 eV/Å, so either may be a shelf and no true minimum.", "top_above_the_reactants_eV": {"rev-vdW-DF2": 0.6, "r²SCAN+rVV10": 0.63, "optB88-vdW": 0.64, "RPBE": 0.76, "range": "0.16 eV, 24% of their mean size (0.04 eV without RPBE)"}, "reaction_energy_eV": {"rev-vdW-DF2": -0.39, "r²SCAN+rVV10": -0.5, "optB88-vdW": -0.24, "RPBE": -0.25, "range": "0.26 eV, 75% of their mean size (0.26 eV without RPBE)", "signs": "agree"}, "rates": {"about": "By transition-state theory, at kT/h over the highest in free energy of the top and the two sides, with no tunnelling, diffusion or count of equivalent paths. Where two fragments meet, a constant is per site, and is to be multiplied by both coverages. The adsorbate's atoms vibrate harmonically on a rigid slab, with imaginary modes and those under 50 cm⁻¹ raised to that, which understates the entropy of what is loosely bound.", "°C": [200, 300, 400], "forward": {"rev-vdW-DF2_zero_point_change_to_the_top_eV": -0.13, "rev-vdW-DF2_prefactor_over_the_top_at_300_°C_per_s": "2.9e+12", "log10_rate_constant_per_s": {"rev-vdW-DF2": [7.4, 8.3, 9.0], "r²SCAN+rVV10": [7.0, 8.0, 8.7], "optB88-vdW": [7.0, 8.0, 8.7], "RPBE": [5.7, 6.9, 7.8], "range": [1.7, 1.4, 1.2], "range_without_RPBE": [0.4, 0.3, 0.3]}}, "backward": {"rev-vdW-DF2_zero_point_change_to_the_top_eV": 0.04, "rev-vdW-DF2_prefactor_over_the_top_at_300_°C_per_s": "4.3e+12", "log10_rate_constant_per_s": {"rev-vdW-DF2": [1.7, 3.6, 5.0], "r²SCAN+rVV10": [0.2, 2.4, 3.9], "optB88-vdW": [2.8, 4.6, 5.8], "RPBE": [1.4, 3.4, 4.8], "range": [2.6, 2.2, 1.9], "range_without_RPBE": [2.6, 2.2, 1.9]}}}, "in_rev-vdW-DF2": {"apart": {"CH3C(CH)OH*": "C to 3 Ru; C to 1 Ru; O to 1 Ru", "CH2C(CH)OH*": "C to 3 Ru; C to 1 Ru; C to 2 Ru; H to 1 Ru", "H*": "H to 3 Ru"}, "along_the_path": {"before": {"eV_against_the_top_on_the_structures_mesh": -0.17, "parting_C4–H7_Å": 1.16, "bonded": "C to 2 Ru; C to 1 Ru (×2); O to 1 Ru"}, "top": {"eV_against_the_top_on_the_structures_mesh": 0.0, "parting_C4–H7_Å": 1.51, "bonded": "C to 2 Ru; C to 1 Ru (×2); H to 1 Ru; O to 1 Ru"}, "after": {"eV_against_the_top_on_the_structures_mesh": -0.49, "parting_C4–H7_Å": 2.41, "bonded": "C to 2 Ru; C to 1 Ru (×2); H to 3 Ru; O to 1 Ru"}}, "at_the_top": {"bonds_to_the_slab_Å": {"C1–Ru(s)": [2.07, 2.09], "C3–Ru(s)": [2.15], "C4–Ru(s)": [2.25], "H7–Ru(s)": [1.7], "O8–Ru(s)": [2.27]}, "own_bonds_Å": {"C1–H2": 1.11, "C1–C3": 1.47, "C3–C4": 1.45, "C4–H5": 1.1, "C4–H6": 1.09, "C3–O8": 1.44, "O8–H9": 0.99}, "bader_charge_e": -0.48, "bader_charges_e": {"C1": -0.33, "H2": 0.04, "C3": 0.29, "C4": -0.09, "H5": 0.04, "H6": 0.07, "H7": -0.04, "O8": -1.02, "H9": 0.55}, "work_function_eV": {"clean": 5.2, "with_it": 4.38}, "d_band_centre_of_the_bonded_atoms_when_clean_eV": -1.38, "largest_move_of_a_slab_atom_Å": 0.16, "wavenumbers_cm-1": "885i 139 160 234 258 342 368 419 479 509 571 587 617 750 874 969 1041 1073 1083 1142 1324 1408 1744 2909 2996 3079 3456", "structure_Å": "C1 0.00 0.00 1.44; H2 0.12 -0.70 2.29; C3 -0.21 1.42 1.78; C4 -1.40 1.96 2.39; H5 -1.27 2.83 3.05; H6 -2.12 1.24 2.77; H7 -2.36 2.67 1.47; O8 1.03 2.13 1.99; H9 0.84 3.08 2.17; Ru(s) 1.24 -0.52 -0.17; Ru(s) -1.43 -0.62 0.07; Ru(s) -1.40 2.18 0.15; Ru(s) 1.30 2.18 -0.26"}}, "run_times": ["a search for a fragment's poses with the learned potential PET-MAD (65 atoms): 303 s on 16 vCPUs (AMD EPYC).", "a search for a step's saddles with the learned potential PET-MAD (65 atoms): 728 s on 16 vCPUs (AMD EPYC).", "rev-vdW-DF2 search for a saddle and its ends in our DFT code, with the learned potential PET-MAD choosing the steps, 2 runs (65 atoms): 649 to 1,579 s each on 16 vCPUs (Intel Xeon).", "rev-vdW-DF2 relaxation of a slab in our DFT code (56 atoms): 27 s on 16 vCPUs (AMD EPYC).", "rev-vdW-DF2 single point on a slab in our DFT code, with a search for lower electronic states, 3 runs (56 to 65 atoms): 19 to 310 s each on 16 vCPUs (AMD EPYC).", "r²SCAN+rVV10 single point on a slab in our DFT code, with a search for lower electronic states, 2 runs (56 to 65 atoms): 134 to 447 s each on 16 vCPUs (AMD EPYC, Intel Xeon).", "optB88-vdW single point on a slab in our DFT code, with a search for lower electronic states, 2 runs (56 to 65 atoms): 45 to 99 s each on 16 vCPUs (AMD EPYC, Intel Xeon).", "RPBE single point on a slab in our DFT code, with a search for lower electronic states, 2 runs (56 to 65 atoms): 65 to 104 s each on 16 vCPUs (Intel Xeon).", "searches for saddles and their ends with a learned potential, and not DFT (65 atoms): 17 s on one shared H100.", "rev-vdW-DF2 force constants of an adsorbate by finite differences in our DFT code, 2 runs (65 atoms): 421 to 610 s each on 16 vCPUs (AMD EPYC, Intel Xeon)."]}